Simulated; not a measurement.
{"material": "amorphous Ta₀.₉La₀.₁O₂.₄ on Si", "family": "amorphous insulators on silicon, germanium and other cubic channels", "design": {"channel": "Si", "host": "Ta", "guest": "La", "share": 0.1, "nitrogen": 0}, "what": "one cell of amorphous Ta₀.₉La₀.₁O₂.₄", "formula": "La3Ta27O72", "method": "Quenched from the melt with the learned potential PET-MAD, which also gave the vibrations, and relaxed with its cell in r²SCAN (our DFT code). The gap with vibrations is from one snapshot, so its difference from the gap at rest is noisy. A gap is at Γ. It passes over one filled level for every 20 anions, and up to as many empty ones that are spread over fewer than ten atoms. The optical permittivity is from r²SCAN in VASP.", "check_against_measurements": {"summary": "This method failed its check, against internal photoemission from one group on 12 channels and photoemission from seven groups on silicon. Between channels, a change in the insulator's conduction edge over the channel's valence edge was 0.68 eV off (root mean square), where 0.5 was allowed and predicting no change gives 0.70. A change of insulator was 0.69 eV off for electrons, against 0.64, and 0.87 for holes, against 0.92. Without silica, both were about twice as far off as predicting no change. Against internal photoemission, the conduction edges of insulators other than silica lay 0.5 eV too low on silicon, on average, and 0.5 eV too high on germanium. Barriers for holes were 0.7 eV too high on average, and Al₂O₃'s and HfO₂'s on silicon 0.9 to 2.3 eV too high. Nine of the alloy channels weren't compared, SiGe among them. The channel's gap, which the barrier for electrons subtracts, is unchecked, as are the density, the permittivity and the bonds.", "properties": {}}, "caveats": ["By our own rule, a cell is partly crystallised if its cations' strongest Bragg peak is over half a perfect crystal's. Glassy ones have 0.15 to 0.4 of it, and some lie between.", "The hybrid's gaps of these glasses can miss those of real films by about 2 eV either way. Silica's is 9.9 eV against a measured 8.9 (Afanas'ev and Stesmans, 2000)."], "quench_ps": 14.1, "partly_crystallised": false, "density_g_cm3": 7.351, "optical_permittivity_zz": 4.303, "gap_ev": {"r2scan": 3.959, "hse06": 5.014, "dielectric_dependent_pbe0": 5.62, "dielectric_dependent_pbe0_with_vibrations": 5.454}, "cations": {"La": {"anions_around": 8.333, "median_bond_angstrom": 2.576}, "Ta": {"anions_around": 5.667, "median_bond_angstrom": 1.958}}, "largest_force_left_ev_angstrom": 0.042, "structure_from_learned_potential": {"lattice_angstrom": [[11.405, 0.0, 0.0], [0.0, 11.405, 0.0], [0.0, 0.0, 11.405]], "sites_fractional": [["O", 0.4771, 0.0249, 0.8949], ["O", 0.2556, 0.9393, 0.2191], ["O", 0.1531, 0.5261, 0.5985], ["O", 0.8315, 0.0545, 0.1356], ["Ta", 0.7326, 0.0098, 0.6053], ["Ta", 0.969, 0.9618, 0.0513], ["O", 0.0881, 0.7568, 0.5265], ["Ta", 0.2171, 0.8441, 0.6047], ["O", 0.7208, 0.2483, 0.1468], ["O", 0.8273, 0.9926, 0.7602], ["Ta", 0.1448, 0.2266, 0.1699], ["O", 0.2287, 0.9583, 0.4773], ["O", 0.9636, 0.0821, 0.925], ["O", 0.1584, 0.3611, 0.0607], ["O", 0.5735, 0.3739, 0.7615], ["Ta", 0.2369, 0.5654, 0.7434], ["Ta", 0.5734, 0.8237, 0.2894], ["Ta", 0.3104, 0.0247, 0.3557], ["O", 0.6995, 0.9298, 0.2872], ["Ta", 0.3372, 0.2969, 0.4358], ["O", 0.3516, 0.8342, 0.9252], ["O", 0.6061, 0.7425, 0.4208], ["O", 0.7653, 0.8425, 0.6136], ["La", 0.7775, 0.7752, 0.8267], ["O", 0.9428, 0.7399, 0.7224], ["O", 0.9669, 0.906, 0.2164], ["O", 0.2514, 0.3662, 0.7347], ["O", 0.4157, 0.1614, 0.7055], ["O", 0.8595, 0.1429, 0.6217], ["O", 0.8728, 0.635, 0.5018], ["O", 0.2127, 0.7257, 0.3251], ["O", 0.0762, 0.0975, 0.1171], ["O", 0.3913, 0.5421, 0.7096], ["Ta", 0.8574, 0.2274, 0.4695], ["O", 0.9731, 0.3291, 0.5382], ["O", 0.2138, 0.7284, 0.7576], ["O", 0.2985, 0.1823, 0.1039], ["O", 0.2596, 0.0636, 0.8994], ["O", 0.4034, 0.2961, 0.8996], ["O", 0.8698, 0.8567, 0.9861], ["O", 0.5962, 0.7076, 0.9679], ["Ta", 0.6908, 0.1066, 0.0523], ["Ta", 0.4322, 0.5001, 0.2505], ["La", 0.4787, 0.6148, 0.5295], ["O", 0.2583, 0.532, 0.9074], ["O", 0.5681, 0.9517, 0.5753], ["O", 0.8142, 0.333, 0.3433], ["Ta", 0.1722, 0.6032, 0.4382], ["O", 0.3467, 0.9215, 0.694], ["Ta", 0.177, 0.5251, 0.0452], ["Ta", 0.2158, 0.912, 0.862], ["O", 0.3121, 0.505, 0.4115], ["O", 0.4613, 0.8393, 0.1298], ["O", 0.8869, 0.3611, 0.0064], ["O", 0.4336, 0.3542, 0.5574], ["O", 0.838, 0.3274, 0.7858], ["O", 0.6443, 0.9455, 0.0272], ["O", 0.4461, 0.9271, 0.3455], ["Ta", 0.5141, 0.859, 0.9634], ["Ta", 0.9106, 0.4729, 0.8856], ["O", 0.5291, 0.1499, 0.0712], ["O", 0.1991, 0.2915, 0.5265], ["O", 0.5515, 0.5061, 0.3678], ["La", 0.749, 0.5211, 0.4023], ["O", 0.0026, 0.3083, 0.2143], ["O", 0.4006, 0.3386, 0.2858], ["O", 0.7439, 0.0872, 0.4521], ["O", 0.1234, 0.9272, 0.7204], ["Ta", 0.299, 0.7766, 0.1969], ["O", 0.8074, 0.5404, 0.7668], ["O", 0.9391, 0.128, 0.3589], ["O", 0.657, 0.5443, 0.5996], ["O", 0.4289, 0.68, 0.2685], ["O", 0.6391, 0.1017, 0.7092], ["O", 0.0452, 0.4577, 0.7791], ["O", 0.9035, 0.9028, 0.4482], ["Ta", 0.7135, 0.4189, 0.6904], ["O", 0.2834, 0.5128, 0.1766], ["O", 0.739, 0.3359, 0.5504], ["Ta", 0.0929, 0.3398, 0.6548], ["O", 0.0388, 0.2144, 0.7404], ["Ta", 0.4138, 0.3214, 0.7274], ["O", 0.779, 0.4982, 0.1847], ["O", 0.7454, 0.1601, 0.9128], ["O", 0.7949, 0.5833, 0.9724], ["O", 0.4006, 0.1443, 0.4391], ["O", 0.0224, 0.5548, 0.9894], ["Ta", 0.3908, 0.1549, 0.9758], ["Ta", 0.6702, 0.6008, 0.0798], ["Ta", 0.8468, 0.3468, 0.1705], ["Ta", 0.8605, 0.9855, 0.3146], ["O", 0.6745, 0.7122, 0.1953], ["Ta", 0.4978, 0.0011, 0.7153], ["O", 0.2149, 0.6995, 0.0837], ["O", 0.307, 0.7182, 0.5463], ["O", 0.5387, 0.504, 0.117], ["O", 0.1069, 0.8897, 0.9795], ["O", 0.2195, 0.176, 0.3172], ["Ta", 0.9176, 0.7704, 0.5668], ["O", 0.5731, 0.8626, 0.7966], ["Ta", 0.8811, 0.1471, 0.8009], ["O", 0.0594, 0.5343, 0.3609]]}, "structure_after_r2scan": {"lattice_angstrom": [[11.587, -0.212, -0.229], [-0.212, 10.725, 0.124], [-0.229, 0.124, 11.743]], "sites_fractional": [["O", 0.478, 0.0283, 0.9043], ["O", 0.2766, 0.9323, 0.2215], ["O", 0.134, 0.5225, 0.6056], ["O", 0.8419, 0.0417, 0.1266], ["Ta", 0.7115, 0.0102, 0.6027], ["Ta", 0.9723, 0.9521, 0.0428], ["O", 0.0845, 0.765, 0.5304], ["Ta", 0.218, 0.8543, 0.6143], ["O", 0.7414, 0.2459, 0.1575], ["O", 0.7988, 0.9818, 0.7641], ["Ta", 0.1611, 0.2305, 0.1706], ["O", 0.2611, 0.949, 0.4791], ["O", 0.9519, 0.0795, 0.9237], ["O", 0.1721, 0.3912, 0.0801], ["O", 0.5815, 0.374, 0.7466], ["Ta", 0.2513, 0.5754, 0.7232], ["Ta", 0.5793, 0.8221, 0.2825], ["Ta", 0.3324, 0.024, 0.3558], ["O", 0.7061, 0.937, 0.2772], ["Ta", 0.3105, 0.3079, 0.4396], ["O", 0.3434, 0.8294, 0.9378], ["O", 0.6186, 0.7356, 0.4129], ["O", 0.77, 0.8474, 0.589], ["La", 0.7711, 0.7673, 0.8237], ["O", 0.9413, 0.7664, 0.7227], ["O", 0.9872, 0.896, 0.2031], ["O", 0.25, 0.3756, 0.7315], ["O", 0.4138, 0.1677, 0.7101], ["O", 0.8507, 0.1367, 0.6233], ["O", 0.8677, 0.6053, 0.5435], ["O", 0.2232, 0.7183, 0.3391], ["O", 0.0862, 0.1022, 0.105], ["O", 0.4076, 0.5421, 0.7118], ["Ta", 0.8488, 0.2272, 0.4713], ["O", 0.9798, 0.3177, 0.5387], ["O", 0.2039, 0.742, 0.7618], ["O", 0.3088, 0.1953, 0.1001], ["O", 0.2673, 0.0737, 0.8992], ["O", 0.4111, 0.3178, 0.8946], ["O", 0.8661, 0.837, 0.988], ["O", 0.5915, 0.6952, 0.9775], ["Ta", 0.6945, 0.1071, 0.0598], ["Ta", 0.4504, 0.4963, 0.2305], ["La", 0.4702, 0.6103, 0.5104], ["O", 0.2539, 0.5528, 0.8886], ["O", 0.5536, 0.9369, 0.597], ["O", 0.831, 0.3439, 0.3443], ["Ta", 0.1462, 0.6069, 0.4471], ["O", 0.3493, 0.9209, 0.7063], ["Ta", 0.1835, 0.554, 0.0261], ["Ta", 0.2158, 0.9139, 0.859], ["O", 0.2632, 0.485, 0.4249], ["O", 0.4597, 0.8192, 0.1386], ["O", 0.9006, 0.3585, 0.0153], ["O", 0.4189, 0.3672, 0.5551], ["O", 0.8249, 0.3212, 0.7879], ["O", 0.6333, 0.9378, 0.0496], ["O", 0.4699, 0.933, 0.345], ["Ta", 0.5083, 0.8504, 0.9718], ["Ta", 0.9112, 0.4671, 0.8844], ["O", 0.5384, 0.1673, 0.0689], ["O", 0.1973, 0.2631, 0.5405], ["O", 0.5542, 0.4846, 0.3575], ["La", 0.7554, 0.5461, 0.3873], ["O", 0.0226, 0.3067, 0.2233], ["O", 0.3543, 0.3637, 0.2723], ["O", 0.7165, 0.1011, 0.463], ["O", 0.1328, 0.951, 0.7109], ["Ta", 0.2991, 0.756, 0.2031], ["O", 0.8117, 0.5493, 0.7641], ["O", 0.9215, 0.1088, 0.3698], ["O", 0.6437, 0.5607, 0.596], ["O", 0.4308, 0.6666, 0.2966], ["O", 0.633, 0.1157, 0.709], ["O", 0.0299, 0.4357, 0.7795], ["O", 0.8923, 0.8437, 0.4082], ["Ta", 0.7158, 0.4333, 0.6765], ["O", 0.337, 0.5805, 0.1242], ["O", 0.7478, 0.3506, 0.5424], ["Ta", 0.0898, 0.3285, 0.6624], ["O", 0.0277, 0.196, 0.7433], ["Ta", 0.4175, 0.3396, 0.726], ["O", 0.8067, 0.5111, 0.1825], ["O", 0.7403, 0.1497, 0.9202], ["O", 0.7879, 0.5688, 0.9649], ["O", 0.4094, 0.1653, 0.4217], ["O", 0.0288, 0.5671, 0.964], ["Ta", 0.3985, 0.17, 0.9773], ["Ta", 0.6806, 0.588, 0.0784], ["Ta", 0.8706, 0.3507, 0.1784], ["Ta", 0.8737, 0.9628, 0.2931], ["O", 0.6721, 0.6976, 0.1999], ["Ta", 0.4994, 0.0089, 0.7328], ["O", 0.1707, 0.7099, 0.1078], ["O", 0.2921, 0.6939, 0.5801], ["O", 0.5612, 0.47, 0.1139], ["O", 0.1014, 0.8876, 0.961], ["O", 0.218, 0.1669, 0.318], ["Ta", 0.9152, 0.7639, 0.5689], ["O", 0.5689, 0.8593, 0.8158], ["Ta", 0.8666, 0.1418, 0.7993], ["O", 0.02, 0.558, 0.3712]]}, "run_times": ["r²SCAN and HSE06 on the channel's crystal in our DFT code (8 atoms): 26 s on 16 vCPUs (Intel Xeon).", "melt, quench and vibrations of the glass with PET-MAD, 6 runs (102 atoms): 1,970 to 2,643 s each on 4 vCPUs (AMD EPYC).", "r²SCAN relaxation of the glass in our DFT code, 6 runs (102 atoms): 142 to 890 s each on 16 vCPUs (AMD EPYC, Intel Xeon).", "levels of the glass in our DFT code, once with HSE06 and twice with dielectric-dependent PBE0, 6 runs (102 atoms): 246 to 553 s each on 16 vCPUs (AMD EPYC).", "melt and quench of the insulator on the channel with PET-MAD, 10 runs (206 atoms): 891 to 1,404 s each on 16 vCPUs (AMD EPYC).", "r²SCAN relaxation of the stack in our DFT code, 10 runs (206 atoms): 92 to 307 s each on 16 vCPUs (AMD EPYC, Intel Xeon)."]}